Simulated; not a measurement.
{"formula": "SrBiMnFeO6", "space_group": "R3", "property": "surface energy and band edges", "of": {"face": "(0 2 -2 1)", "terminations": ["O, with Mn at 0.31 Å, O at 0.62 Å and Bi at 0.84 Å beneath it as cut", "SrO2, with Fe at 0.51 Å beneath it as cut"]}, "method": {"name": "r²SCAN+U (U = 1.7 eV on Mn and 2.5 eV on Fe) on a slab, with HSE06 for the band edges that are marked so", "program": "dft"}, "notes": ["The cut breaks 14.1 Sr–O (2.52 to 3.00 Å), 6.0 Bi–O (2.34 to 2.47 Å), 6.0 Fe–O (1.99 to 2.03 Å) and 4.0 Mn–O (1.89 to 1.95 Å) bonds per nm², for the two new faces together.", "The slab's two sides differ, so its energy and stress are their means, and any pair of numbers is in the order of the terminations.", "With a U, the d or f electrons at a face may have several states, and no other was sought.", "The slab is bare and stoichiometric. A learned potential (PET-OMat) chose its cut and starting positions, from which r²SCAN+U relaxed it, with its middle held.", "The values leave out spin–orbit coupling.", "The remaining notes are on the crystal's structure and ground state.", "In our tests on oxides, the gap in r²SCAN with a U missed measured ones by 0.5 eV on average, and was about as often too wide as too narrow.", "r²SCAN+U can choose the wrong magnetic order, or give one to a crystal that really has none."], "caution": "Some of these results are doubtful; see the notes after them.", "values": {"mean_surface_energy_J_per_m2": null, "ionisation_energy_eV": null, "electron_affinity_eV": null}, "structure": {"cell": {"a": 5.507, "c": 13.349}, "sites": [["Sr", "3a", 0, 0, 0], ["Bi", "3a", 0, 0, 0.4788], ["Mn", "3a", 0, 0, 0.2518], ["Fe", "3a", 0, 0, 0.7533], ["O", "9b", 0.0214, 0.554, 1.0109], ["O", "9b", 0.1139, 0.3425, 0.8399]], "relaxed_in": "r²SCAN+U (U = 1.7 eV on Mn and 2.5 eV on Fe)", "starting_structure": "a calculated one from the Materials Project", "slab": {"atoms": 80, "thickness_A": 18.8, "surface_cell": {"a": 5.51, "b": 9.45, "gamma": 106.9}}}, "ground_state": {"method": "r²SCAN+U", "program": "dft", "energy_above_hull_meV_per_atom": 8, "magnetic_order": "ferromagnetic"}, "notes_on_the_results": {"notes": ["The slab, or the cell that it's set against, may not have kept the crystal's state of spins and orbitals, since the slab has under a quarter of that cell's gap. So its figures are unreliable, and none is given as a value."], "on_the_method": {"known_error": "None applies, since it gives no value."}}, "run_times": {"this_property": ["The learned potential PET-OMat, first guess at the structure, which DFT may not use (10 atoms): 11 s on 4 vCPUs (AMD EPYC).", "The learned potential PET-OMat, screening and relaxations of candidate slabs, 5 runs (at most 96 atoms): from 54 s (1 face) to 5.5 min (13 faces) on 16 vCPUs (AMD EPYC), summing to 12 min.", "r²SCAN+U single point, 33 runs (spin-polarised): from 16 s (20 atoms, 54 k-points) to 25 min (120 atoms, 35 k-points, cell with vacuum) on 16 vCPUs (AMD EPYC), summing to 2.5 h.", "r²SCAN+U single point, 7 runs (10 atoms, spin-polarised): from 24 s (96 k-points) to 85 s (312 k-points) on 4 vCPUs, summing to 5.0 min.", "r²SCAN+U relaxation in a fixed cell, 10 runs (spin-polarised, cell with vacuum): from 65 s (40 atoms, 9 k-points, 6 steps) to 13 min (80 atoms, 28 k-points, 7 steps) on 16 vCPUs (AMD EPYC), summing to 52 min.", "r²SCAN+U relaxation in a fixed cell (120 atoms, 20 k-points, spin-polarised, cell with vacuum, 10 steps): 12 min on 32 vCPUs (AMD EPYC).", "r²SCAN+U single point with band energies, 3 runs (spin-polarised, cell with vacuum): from 4.2 min (60 atoms, 24 k-points, bands at 29 k-points) to 24 min (120 atoms, 35 k-points, bands at 17 k-points) on 16 vCPUs (AMD EPYC), summing to 37 min.", "r²SCAN+U single point with band energies (10 atoms, 4×4×4 k-mesh, bands at 1 k-point, spin-polarised): 10 s on 4 vCPUs (AMD EPYC).", "HSE06 single point (10 atoms, 4×4×4 k-mesh, spin-polarised): 26 s on 16 vCPUs (Intel Xeon).", "HSE06 single point, 4 runs (spin-polarised, cell with vacuum): from 3.6 min (40 atoms, 9 k-points) to 16 min (80 atoms, 6 k-points) on 16 vCPUs (AMD EPYC), summing to 33 min.", "Together these used 83 vCPU-hours.", "These runs were for 9 cuts of its faces together."]}}